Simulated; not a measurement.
{"formula": "Na2TiV2Se6", "space_group": "P-1", "property": "band gap", "method": {"name": "HSE06, without phonons or spin–orbit coupling", "program": "dft", "known_error": "In our tests on 44 magnetic insulators of 3d metals, HSE06 missed the measured gap, mostly an edge of absorption, by 0.7 eV on average, and was usually too wide."}, "notes": ["HSE06 can open a false gap in a magnetic chalcogenide, pnictide or intermetallic compound of V, Cr, Fe, Co or Ni that is really a metal, or make a real gap far too wide: in one of our tests three times the measured one.", "The remaining notes are on the crystal's structure and ground state.", "r²SCAN can choose the wrong magnetic order, or give one to a crystal that really has none."], "caution": "The crystal's structure or ground state is in some doubt; see the notes after the results.", "structure": {"cell": {"a": 6.332, "b": 7.389, "c": 10.904, "alpha": 105.26, "beta": 90.81, "gamma": 97.07}, "sites": [["Na", "2i", 0.0115, 0.4972, 0.3372], ["Na", "2i", 0.4867, 0.5015, 0.1616], ["Ti", "2i", 0.2531, 0.0002, 0.252], ["V", "2i", 0.2429, 0.0018, 0.9011], ["V", "2i", 0.2551, 0.9993, 0.5988], ["Se", "2i", 0.1138, 0.2196, 0.7889], ["Se", "2i", 0.1151, 0.2035, 0.1162], ["Se", "2i", 0.1179, 0.2015, 0.4546], ["Se", "2i", 0.3822, 0.8005, 0.0457], ["Se", "2i", 0.3838, 0.7947, 0.3836], ["Se", "2i", 0.3864, 0.7804, 0.7106]], "relaxed_in": "r²SCAN", "starting_structure": "a calculated one, made by putting other elements into a structure from the Materials Project or the Crystallography Open Database and relaxing it with the learned potential PET-OMat"}, "values": {"band_gap_eV": 0.67, "gap_type": "direct", "valence_top_at": "Γ", "conduction_bottom_at": "Γ", "least_direct_gap_eV": 0.67}, "ground_state": {"method": "r²SCAN", "program": "dft", "energy_above_hull_meV_per_atom": 0, "band_gap_eV": 0.14, "magnetic_order": "ferromagnetic", "kind_of_order_is_decided_in_this_method": false}, "notes_on_the_results": {"notes": ["Both edges belong to the majority spin.", "The remaining notes are on the crystal's structure and ground state.", "The crystal's relaxation began in space group C2/m with 11 atoms in the primitive cell, and didn't keep that symmetry.", "The magnetic order is undecided, since an order that lay near or below parallel spins in rougher runs has no final run on this structure.", "Calculated moments can open a gap as narrow as this crystal's in one that is really a metal, as r²SCAN's do in TaSe₂, though a real gap may also be wider."]}, "run_times": {"this_property": ["HSE06 single point with band energies, 3 runs (22 atoms, 18 k-points, spin-polarised): from 2.7 min (bands at 7 k-points) to 9.0 min (bands at 9 k-points) on 16 vCPUs, summing to 14 min.", "PBEsol+U single point, 6 runs (22 atoms, 8 k-points, spin-polarised): 28 to 53 s each on 4 vCPUs (Intel Xeon), summing to 4.7 min.", "PBEsol+U search for the lowest filling of the orbitals (22 atoms, 8 k-points, spin-polarised, light settings): 8.7 min on 4 vCPUs (Intel Xeon).", "Together these used 4.7 vCPU-hours."]}}